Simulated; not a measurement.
{"formula": "Mn3O4", "space_group": "I4_1/amd", "property": "the electronic and static permittivities, Born charges and optical vibrations at Γ", "method": {"name": "the dielectric response, starting from the crystal as relaxed in r²SCAN+D4", "program": "our DFT code", "run_in": "r²SCAN+D4, with HSE06's ε∞", "as_run": ["Our DFT code calculated the vibrations at Γ and the Born charges in r²SCAN+D4, from the forces and the Berry phases with atoms moved, for the relaxed crystal, in its magnetic order and averaged over that order's domains. Perturbation theory here doesn't take that functional with spin, so the electronic permittivity is HSE06's, on the same structure. In our tests HSE06's electronic permittivity was 5% below the measured one in MnO, and 7 to 25% below PBEsol+U's in four oxides."], "by_quantity": ["birefringence: HSE06, on the structure from r²SCAN+D4, of the electrons alone, at long wavelengths; in size", "electronic permittivity: HSE06, on the structure from r²SCAN+D4", "refractive index: HSE06, on the structure from r²SCAN+D4, of the electrons alone, at long wavelengths"], "in_general": "Perturbation theory gives the electronic permittivity and, except in most magnets, the Born charges. Where it can't take the ground state's functional, another stands in. Harmonic vibrations give the ions' part. Against measurements, r²SCAN's electronic permittivity was typically 5% off (HSE06's 2%), at worst 31% high or 66% low, and the top frequency 3%. Across 120 crystals, r²SCAN's static permittivity was typically 4% off below 20, and 21% above. Our DFT code gives the electrons' response and force constants. A repeat uses VASP. Our own scripts take slopes where runs give only forces or Berry phases, impose symmetry and sum rules, find the modes, and apply Gonze and Lee's formulas."}, "notes": ["Our DFT code calculated the vibrations at Γ and the Born charges in r²SCAN+D4, from the forces and the Berry phases with atoms moved, for the relaxed crystal, in its magnetic order and averaged over that order's domains. Perturbation theory here doesn't take that functional with spin, so the electronic permittivity is HSE06's, on the same structure. In our tests HSE06's electronic permittivity was 5% below the measured one in MnO, and 7 to 25% below PBEsol+U's in four oxides."], "values": {"electronic_permittivity": "4.74 (in HSE06, on the structure from r²SCAN+D4)", "static_permittivity": 11.4, "refractive_index": "2.176 (in HSE06, on the structure from r²SCAN+D4)", "birefringence": "0.29 (in HSE06, on the structure from r²SCAN+D4)", "lowest_optical_vibration_at_Γ_in_cm⁻¹": "119 (in r²SCAN+D4)", "highest_vibration_at_Γ_without_the_longitudinal_shift_in_cm⁻¹": "631 (in r²SCAN+D4)", "highest_vibration_at_Γ_with_the_longitudinal_shift_in_cm⁻¹": 710}, "structure": {"origin_choice": 2, "cell": {"a": 5.735, "c": 9.442}, "sites": [["Mn", "4a", 0, 0.75, 0.125], ["Mn", "8d", 0, 0, 0.5], ["O", "16h", 0, 0.0267, 0.2566]], "relaxed_in": "r²SCAN+D4", "starting_structure": "a measured one from the Crystallography Open Database"}, "notes_on_the_results": {"notes": ["Electronic permittivity ε∞, with the ions held: 5.15 in the plane of a and b and 3.91 along c, with a mean of 4.74. Well below the gap and above the vibrations, the mean gives a refractive index of 2.176, and the birefringence is 0.290, with the lower index for a field along c.", "Born charges in e, as means over directions: Mn1 +2.27, Mn2 +3.06 (principal values +2.20, +2.22 and +4.75), O −2.10 (principal values −2.58, −2.09 and −1.62).", "Static permittivity, with the ions free and the cell held: 11.1 in the plane of a and b and 11.8 along c, with a mean of 11.4. Of the 6.63 that the ions add to the mean, 2.52 comes from the vibration at 483 cm⁻¹ (kinetic energy 67% O and 33% Mn), 2.08 from that at 274 cm⁻¹ (70% O and 30% Mn) and 0.54 from that at 230 cm⁻¹ (53% O and 47% Mn). The lowest vibration that adds 0.1 or more is at 119 cm⁻¹ (82% Mn and 18% O), and adds 0.12. The polar vibrations' mean frequency, weighted by what each adds and taken over inverse squares, is 293 cm⁻¹.", "Optical vibrations at Γ, without the longitudinal shift, run from 119 to 631 cm⁻¹, and number 39. The lowest one's kinetic energy is 82% Mn and 18% O, and the highest one's 100% O. With the field that a long polar wave brings, the highest frequency in any direction is 710 cm⁻¹, and that vibration's kinetic energy is 70% O and 30% Mn.", "For comparison, the crystal was relaxed again and calculated wholly in PBEsol, with a U of 3.9 eV on Mn, without dispersion forces. Its volume there is 2.2% larger. That gives a mean electronic permittivity of 5.70 and a static one of 11.7, with the lowest vibration at 121 cm⁻¹."]}, "run_times": {"this_calculation": ["Our DFT code, r²SCAN+D4 finite-difference Γ-point phonons with their ground state (14 atoms, 144 k-points, spin-polarised): 9.0 min on 16 vCPUs (AMD EPYC).", "Our DFT code, r²SCAN+D4 single point with Berry-phase polarisation, 22 runs (14 atoms, 7×7×7 k-mesh, spin-polarised): 85 s to 4.0 min each on 16 vCPUs, summing to 51 min.", "Our DFT code, HSE06 single point (14 atoms, 4×4×4 k-mesh, spin-polarised): 3.1 min on 16 vCPUs (AMD EPYC).", "Our DFT code, HSE06 DFPT permittivity and Born charges with their ground state (14 atoms, 4×4×4 k-mesh, 4×4×4 k-mesh for the field's response in a reduced basis, 3×3×3 k-mesh for the exact exchange in that response, spin-polarised): 29 min on 32 vCPUs (AMD EPYC).", "Our DFT code, PBEsol+U single point, 4 runs (14 atoms, spin-polarised): from 7 s (32 k-points, light settings) to 19 s (4×4×4 k-mesh) on 4 vCPUs (AMD EPYC), summing to 50 s.", "Our DFT code, PBEsol+U single point (14 atoms, 245 k-points, spin-polarised): 39 s on 16 vCPUs (AMD EPYC).", "Our DFT code, PBEsol+U search for the lowest filling of the orbitals, 2 runs (14 atoms, 16 k-points, spin-polarised, light settings): 4 to 5 s each on 4 vCPUs (AMD EPYC).", "Our DFT code, PBEsol+U relaxation (14 atoms, 4×4×4 k-mesh, spin-polarised, 7 steps): 40 s on 16 vCPUs (AMD EPYC).", "Our DFT code, PBEsol+U single point with band energies, 3 runs (14 atoms, 245 k-points, spin-polarised): from 25 s (bands at 137 k-points) to 48 s (bands at 90 k-points) on 16 vCPUs, summing to 98 s.", "Our DFT code, PBEsol+U DFPT Γ-point phonons, permittivity and Born charges with their ground state (14 atoms, 144 k-points, 288-point k-mesh for the field's response in a reduced basis, spin-polarised): 21 min on 16 vCPUs (AMD EPYC).", "Together these used 39 vCPU-hours."]}}